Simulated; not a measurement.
{"what": "The passage of one Fe atom through monolayer 1T-PtSe₂ with one Pt vacancy.", "series": ["Metals through monolayer 1T-PtSe₂ with one Pt vacancy (the metal changes)", "Fe through openings in monolayer 1T-PtSe₂ (the opening changes)", "Fe through sheets with one metal vacancy (the sheet changes)"], "method": "Plane-wave PAW DFT in our DFT code, with a smooth cutoff about 570 eV, Gaussian smearing of 0.01 eV, a dipole correction and a search for lower electronic states at each minimum and top. Structures, and every value that names no other method, are from r²SCAN+rVV10 on Γ alone, at its own lattice constant. The values of HSE06+rVV10, rev-vdW-DF2, RPBE are single points at those structures, and not their own minima or saddles. HSE06's rVV10 has our DFT code's own fitted damping. RPBE has no dispersion. Each value under energies includes the change that r²SCAN+rVV10 gave on a Γ-centred 3×3 k-mesh. The periodic cell is neutral, with one guest, and the sheet free-standing, with no substrate, metal film or field. Energies are static, with no zero-point or thermal terms, and with collinear spin and no spin–orbit coupling.", "search": "The learned potential PET-MAD-S 1.6 proposed the structures: it dropped the atom on up to ten spots of each face (or of one, where they're alike) and put it at 16 random places in the sheet, all within 2.7 Å of the defect's middle, and relaxed 8 ways through, of which 1 had its minima relaxed in DFT. The minima and tops given here were then relaxed in r²SCAN+rVV10, with every atom free and the cell fixed, the tops by a climbing elastic band. The atom was also dropped into the widest channel, and straight over the potential's best landing, in r²SCAN+rVV10 itself. The path is the lowest over all those hops, which may be joined through copies by symmetry. Hops that looked far lower than the highest weren't climbed. No path was tried on which the atom stays behind in place of one of the sheet's, so a lower route may exist. In the empty opening one Se has moved into the Pt site. If no minimum had that Se back and the guest on that site, one was started so.", "lab_check": "The barriers are unchecked, as we found no measured one for a metal's passage through a known opening. Against related measurements, mostly on supported sheets or bulk crystals, r²SCAN+rVV10 missed two of our marks. Taking a top under the free atom's energy plus 0.3 eV as passable, it gave 4 of 5 reported outcomes (3 of them inferred with DFT's help), but not the only one that was blocked, Au at bilayer silica. For K on graphene it gave a binding 46% (0.46 eV) stronger, and a height just over 7% lower, than those on graphite, against marks of 25% and 7%. It met our marks on 6 bond lengths in graphene's holes (1.2% off on average; 4 are EXAFS fits of N-doped carbon powders) and on adatoms' sites and magnetism (5 of 6 right, but not Co's site).", "known_errors": "The search can miss a lower path or minimum. A second one, with other random starts and twice the effort, moved 5 of 58 random cases' barriers by over 0.1 eV: one down by 0.4 eV (53%), and four up by 8 to 14%. Another learned potential led DFT to a barrier over 0.1 eV lower in 2 of 27 (by 4 to 5%), and to such a deeper minimum in 1 of 28 (by 7% of its binding). Cells about twice as large moved 10 barriers by 0.05 eV on average (1.5% of their mean, but 45% of the smallest), and their binding energies by up to 7%, though the cases that depend most on the k-mesh weren't among them. In 4 cases VASP, on the same structures, differed by up to 0.02 eV in the barrier (at most 8%) and up to 0.13 eV in the binding energy (29% of that one).", "definitions": "A minimum counts if the guest has pulled none of the sheet's atoms from its place and lies within 3.5 Å of the defect's axis, or else only where no other was found. A landing is the lowest such one that an atom dropped from that side relaxed into, which can lie within the sheet, or at which the proposed paths stopped at over 1.8 Å from the middle on that side, if the way from there has the same top. A barrier is the path's top over that landing, so it leaves out the energy to get away again afterwards. The binding energy is the free atom's and the empty sheet's, less that of the deepest minimum that counts, which needn't lie on the path. A height is over the sheet's middle plane, as that lies about the atom. The solid metal is bcc Fe. Here the atoms also count as in their places if all are within 1 Å of their sites in the perfect lattice, though moves and changed bonds count from the rebuilt empty opening.", "doubts": ["Some of these results are doubtful; see the notes after them."], "empty_sheet": {"cell": "Se32Pt15", "unstrained_lattice_constant_A": 3.684, "faces_are_alike": false, "widest_straight_channel_radius_to_the_nuclei_A": 1.81, "cell_moment_muB": {"r²SCAN+rVV10": 0.0, "HSE06+rVV10": 0.0, "rev-vdW-DF2": 0.0, "RPBE": 0.0}, "highest_filled_and_lowest_empty_level_from_the_upper_vacuum_eV": {"r²SCAN+rVV10": [-5.44, -4.6], "HSE06+rVV10": [-5.63, -4.49]}, "about": "This is the lowest form that was found from starts near the plain cut. One whose atoms have hopped to other sites could be lower.", "largest_move_as_the_opening_relaxed_A": 2.25, "rebuilt": "Its lowest form that was found, which is used here, has moved one Se from a height of -1.3 to -0.2 Å."}, "free_atom_moment_muB": {"r²SCAN+rVV10": 4.0, "HSE06+rVV10": 4.0, "rev-vdW-DF2": 4.0, "RPBE": 4.0}, "outcome": "From above the atom relaxes as far as it does from below, so no barrier was found on the way in. What holds it back is the depth of its minimum. Another drop stopped further out, at a height of 1.7 Å and 1.9 eV higher in r²SCAN+rVV10, and the hop in from there wasn't climbed. From below, another drop stopped further out, at a height of -1.2 Å and 3.1 eV higher in r²SCAN+rVV10, and the hop in from there wasn't climbed. In r²SCAN+rVV10 the opening holds the atom 5.5 eV more tightly than the perfect sheet does, so getting away costs more than passing.", "energies": {"barrier_from_above_eV": {"r²SCAN+rVV10": 0.0}, "barrier_from_below_eV": {"r²SCAN+rVV10": 0.0}, "binding_energy_eV": {"r²SCAN+rVV10": 7.63, "HSE06+rVV10": 6.85, "rev-vdW-DF2": 7.2, "RPBE": 6.48}, "deepest_minimum_over_the_solid_metal_eV": {"r²SCAN+rVV10": -2.74}, "deepest_minimum_over_an_adatom_on_the_perfect_sheet_eV": {"r²SCAN+rVV10": -5.46, "HSE06+rVV10": -5.36, "rev-vdW-DF2": -4.97, "RPBE": -4.84}}, "agreement": {"binding_energy": "The 4 functionals span 1.15 eV (15% of r²SCAN+rVV10's value), and agree on the sign."}, "landing_from_above": {"height_A": 0.0, "nearest_neighbours_A": {"Se": [2.45, 2.45, 2.45, 2.46, 2.46, 2.46]}, "guest_hirshfeld_moment_muB": 2.23, "guest_bader_charge_e": 0.91, "sheet_bonds_opened": ["Se–Se from 2.60 to 3.35 Å", "Se–Se from 2.61 to 4.91 Å", "Se–Se from 2.68 to 3.58 Å", "Se–Se from 2.68 to 3.60 Å", "Se–Se from 2.60 to 3.35 Å"], "sheet_bonds_made": ["Pt–Se from 3.55 to 2.51 Å", "Pt–Se from 3.55 to 2.51 Å"], "largest_move_of_a_sheet_atom_A": 2.2, "cell_moment_muB": {"r²SCAN+rVV10": 2.0, "HSE06+rVV10": 2.0, "rev-vdW-DF2": 2.0, "RPBE": 2.0}, "highest_filled_and_lowest_empty_level_from_the_upper_vacuum_eV": {"r²SCAN+rVV10": [-5.79, -4.79], "HSE06+rVV10": [-6.02, -4.79]}}, "landing_from_below": {"height_A": -0.0, "nearest_neighbours_A": {"Se": [2.45, 2.45, 2.45, 2.45, 2.46, 2.46]}, "guest_hirshfeld_moment_muB": 2.24, "guest_bader_charge_e": 0.91, "sheet_bonds_opened": ["Se–Se from 2.60 to 3.35 Å", "Se–Se from 2.61 to 4.91 Å", "Se–Se from 2.68 to 3.58 Å", "Se–Se from 2.68 to 3.60 Å", "Se–Se from 2.60 to 3.35 Å"], "sheet_bonds_made": ["Pt–Se from 3.55 to 2.51 Å", "Pt–Se from 3.55 to 2.51 Å"], "largest_move_of_a_sheet_atom_A": 2.2, "cell_moment_muB": {"r²SCAN+rVV10": 2.0, "HSE06+rVV10": 2.0, "rev-vdW-DF2": 2.0, "RPBE": 2.0}, "highest_filled_and_lowest_empty_level_from_the_upper_vacuum_eV": {"r²SCAN+rVV10": [-5.79, -4.79], "HSE06+rVV10": [-6.02, -4.79]}}, "structures": {"about": "Cartesian positions in Å, from r²SCAN+rVV10, of the guest and of 24 of the sheet's atoms about its way.", "cell": [[14.737, 0.0, 0.0], [-7.368, 12.763, 0.0], [0.0, 0.0, 17.0]], "empty": ["Se 1.89 -1.15 1.36", "Se 0.00 -0.21 -0.15", "Pt -1.84 3.14 -0.05", "Se 0.00 2.02 1.21", "Se -1.96 1.08 -1.46", "Se -1.82 5.26 1.28", "Se -3.68 4.21 -1.35", "Pt 1.82 -3.24 0.06", "Pt 3.67 -0.04 -0.03", "Se 3.62 -2.17 -1.35", "Pt 1.84 3.14 -0.05", "Se 3.67 2.09 1.30", "Se 1.96 1.08 -1.46", "Se 1.82 5.26 1.28", "Se 0.00 4.22 -1.39", "Se 5.51 1.01 -1.34", "Se 3.68 4.21 -1.35", "Pt -3.67 -0.04 -0.03", "Se -1.89 -1.15 1.36", "Se -3.62 -2.17 -1.35", "Se -3.67 2.09 1.30", "Se -5.51 1.01 -1.34", "Pt -1.82 -3.24 0.06", "Se 0.00 -4.28 1.34"], "landing_from_above": ["Fe 0.00 0.00 0.00", "Se 1.80 -1.03 1.31", "Se -0.01 -2.07 -1.31", "Pt -1.83 3.17 0.00", "Se 0.01 2.07 1.31", "Se -1.80 1.03 -1.31", "Se -1.84 5.30 1.32", "Se -3.67 4.25 -1.32", "Pt 1.83 -3.17 0.00", "Pt 3.67 0.00 0.00", "Se 3.68 -2.12 -1.33", "Pt 1.83 3.17 0.00", "Se 3.68 2.12 1.33", "Se 1.80 1.04 -1.32", "Se 1.84 5.31 1.32", "Se 0.00 4.25 -1.33", "Se 5.52 1.06 -1.32", "Se 3.68 4.25 -1.32", "Pt -3.67 0.00 0.00", "Se -1.80 -1.04 1.32", "Se -3.68 -2.12 -1.33", "Se -3.68 2.12 1.33", "Se -5.52 1.06 -1.32", "Pt -1.83 -3.17 0.00", "Se 0.00 -4.25 1.33"], "landing_from_below": ["Fe 0.00 0.00 0.00", "Se 1.80 -1.03 1.31", "Se -0.01 -2.07 -1.31", "Pt -1.83 3.17 0.00", "Se 0.01 2.07 1.31", "Se -1.80 1.03 -1.31", "Se -1.84 5.30 1.32", "Se -3.67 4.25 -1.32", "Pt 1.83 -3.17 0.00", "Pt 3.67 0.00 0.00", "Se 3.68 -2.12 -1.33", "Pt 1.83 3.17 0.00", "Se 3.68 2.12 1.33", "Se 1.80 1.04 -1.32", "Se 1.84 5.31 1.32", "Se 0.00 4.25 -1.33", "Se 5.52 1.06 -1.32", "Se 3.68 4.25 -1.32", "Pt -3.67 0.00 0.00", "Se -1.80 -1.04 1.32", "Se -3.68 -2.12 -1.33", "Se -3.68 2.12 1.33", "Se -5.52 1.06 -1.32", "Pt -1.83 -3.17 0.00", "Se 0.00 -4.25 1.33"]}, "notes_on_the_results": {"doubts": ["The finer k-mesh moved r²SCAN+rVV10's binding energy from 7.19 to 7.63 eV, so it probably depends on the cell's size too."]}, "run_times": ["relaxation with r²SCAN+rVV10 in our DFT code (3 atoms): 9 s on 8 vCPUs (AMD EPYC).", "starting structures, relaxed by the learned potential PET-MAD-S 1.6 (47 atoms): 36 s on 4 vCPUs (AMD EPYC).", "r²SCAN+rVV10 relaxations in our DFT code, with searches for lower electronic states, 36 runs (47 to 48 atoms): 65 to 3,174 s each on 16 vCPUs (AMD EPYC, Intel Xeon, Intel Xeon 6975P-C).", "a search for resting places and paths, by the learned potential PET-MAD-S 1.6 (48 atoms): 428 s on 8 vCPUs (Intel Xeon).", "single points in our DFT code, with searches for lower electronic states, by r²SCAN+rVV10, rev-vdW-DF2, RPBE, 4 runs (1 to 48 atoms): 644 to 2,495 s each on 16 vCPUs (AMD EPYC, Intel Xeon).", "HSE06+rVV10 single point in our DFT code, started from r²SCAN+rVV10's, with searches for lower electronic states, 2 runs (48 atoms): 139 to 150 s each on one H100.", "HSE06+rVV10 single point in our DFT code, started from r²SCAN+rVV10's, with searches for lower electronic states, 2 runs (1 to 47 atoms): 14 to 75 s each on one H200.", "r²SCAN+rVV10 relaxation of the solid metal in our DFT code (1 atoms): 21 s on 8 vCPUs (AMD EPYC)."]}